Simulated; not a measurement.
{"formula": "Ag2PSe3", "space_group": "P2_12_12_1", "property": "point defect", "of": {"defect": "Cl on Se's site", "site": ["Se", "4a", 0.2364, 0.1962, 0.7867]}, "method": {"name": "DD-RSH-CAM supercell at one k-point, with the atoms held where r²SCAN left them after a search in PBEsol, and corrected for its size", "program": "VASP 6.6.1, with our DFT code for the band gap and the permittivities, and pydefect 0.10.1 for the correction", "known_error": "Seventeen donors' levels were 0.19 eV from measured ones on average, but the six deeper than 0.1 eV were 0.4 off and the worst 1.7."}, "notes": ["Charges from +1 to −1 were calculated, in a supercell of 96 atoms whose images lie 13.2 Å apart. There, at one mean-value k-point, away from Γ, VASP relaxed 13 defect structures with PBEsol, and then, with r²SCAN, the best at each charge that the defect held. A relaxation stops, often at its first step in the second functional, once it is predicted to gain under 4 meV more in the first or 8 meV in the second, and that gain is counted. One that runs out of steps may have up to 50 meV left. The size correction (after Kumagai and Oba) uses a static permittivity taken as 11.4 to 14.2 by axis. In our DFT code's perturbation theory with r²SCAN a polar vibration is too near zero in frequency to fix the permittivity, and that vibration is taken as real and very soft. Of three sites it is on the one that is lowest at a charge of +1, by 0.03 and 0.10 eV in PBEsol. Its other charges were started only there, and on another site its levels may differ. Of the six sites that Se has, only three were calculated.", "Only the nearest neighbours are listed, so longer bonds may be left out.", "The remaining notes are on the crystal's structure and ground state.", "r²SCAN puts Cu's and Ag's filled d levels too high, so such a compound's gap is typically 0.6 to 1.1 eV too narrow, and can close."], "caution": "Some of these results are doubtful; see the notes after them.", "values": {"host_band_gap_eV": 2.17, "stable_charges": null, "transition_levels": [{"charges": "+1/-1", "above_valence_band_eV": null, "below_conduction_band_eV": null}]}, "structure": {"cell": {"a": 6.583, "b": 11.653, "c": 14.475}, "sites": [["Ag", "4a", 0.0325, 0.1966, 0.1094], ["Ag", "4a", 0.081, 0.3834, 0.6256], ["Ag", "4a", 0.0884, 0.6391, 0.6122], ["Ag", "4a", 0.2279, 0.2883, 0.3715], ["P", "4a", 0.07, 0.0049, 0.4558], ["P", "4a", 0.1112, 0.9707, 0.2991], ["Se", "4a", 0.0831, 0.6753, 0.0367], ["Se", "4a", 0.1103, 0.363, 0.9859], ["Se", "4a", 0.1288, 0.9868, 0.0187], ["Se", "4a", 0.1937, 0.4725, 0.2616], ["Se", "4a", 0.2051, 0.8831, 0.745], ["Se", "4a", 0.2364, 0.1962, 0.7867]], "relaxed_in": "r²SCAN", "starting_structure": "a measured one from the Crystallography Open Database"}, "ground_state": {"method": "r²SCAN", "program": "our DFT code", "energy_above_hull_meV_per_atom": 0, "magnetic_order": "none"}, "notes_on_the_results": {"notes": ["VASP then ran DD-RSH-CAM on two of the defect's structures and on the perfect cell, with the atoms held. Those are the states that were stable in r²SCAN or might become so, and the hybrid hasn't tested any other charge. The valence-band top is the perfect cell's highest level, moved by r²SCAN's step from its k-point to the true top, and the gap of 2.2 eV is DD-RSH-CAM's by our DFT code. DD-RSH-CAM's share of exact exchange falls from 100% at short range to 12% at long range, which is the inverse of the crystal's electronic permittivity, and is half way between at 0.4 Å.", "As the Fermi level rises through the gap, the defect's charge seems to go from +1 to −1. (+1/−1) isn't settled: at a charge of 0, the search for a trapped hole found only one that has at most a quarter of its orbital on any one atom, and whose depth this method can't give. Such a carrier can still be a small polaron that one atom shares with its neighbours. By r²SCAN or r²SCAN+rVV10, with the self-interaction taken out, most that we examined had over two thirds of their orbital on seven atoms. Whatever that state's energy, the charges +1 and −1 cross 0.96 eV above the valence-band top and 1.21 eV below the conduction-band bottom, so the acceptor level is at least that deep. The charge of +1 may not be stable at all, since the state at a charge of 0 may lie lower.", "Counting from the valence-band top, the study from r²SCAN's energies, in HSE06's gap of 1.9 eV, has (+1/−1) unsettled at 0.72 eV.", "At a charge of +1, it has 1 P at 2.07 Å, where Se had 1 P at 2.20 Å and 1 Ag at 2.68 Å (of which 1 Ag is now 3.09 Å away), and lies 0.3 Å off the site. At a charge of −1, it has 3 Ag at 2.58 to 2.98 Å, 1 Se at 3.04 Å and 1 P at 3.05 Å, where Se had 1 P at 2.20 Å and 2 Ag at 2.68 to 2.76 Å, and lies 0.8 Å off the site."]}, "run_times": {"this_property": ["Our DFT code, r²SCAN DFPT permittivity and Born charges with their ground state (48 atoms, 24 k-points, further k-points of its own for the field's response): 4.3 min on 16 vCPUs (AMD EPYC).", "Our DFT code, RPA@r²SCAN dielectric matrix at one q-point with its ground state (48 atoms, 2 k-points, 4,633 empty bands, 100 eV screening cutoff): 42 min on 16 vCPUs (AMD EPYC).", "Our DFT code, DD-RSH-CAM single point (48 atoms, 4 k-points): 6.2 min on 32 vCPUs (AMD EPYC).", "Our DFT code, DD-RSH-CAM's screened stand-in single point with band energies (48 atoms, 4 k-points, bands at 3 k-points): 11 min on 32 vCPUs (AMD EPYC).", "Our DFT code, r²SCAN single point (48 atoms, 8 k-points): 75 s on 4 vCPUs (AMD EPYC).", "Our DFT code, HSE06 single point with band energies (48 atoms, 4 k-points, bands at 3 k-points): 8.9 min on 32 vCPUs (Intel Xeon).", "Our DFT code, r²SCAN single point with band energies (48 atoms, 30 k-points, bands at 4 k-points): 68 s on 16 vCPUs (AMD EPYC).", "Our DFT code, r²SCAN DFPT Γ-point phonons, permittivity and Born charges with their ground state (48 atoms, 24 k-points, further k-points of its own for the field's response): 25 min on 16 vCPUs (AMD EPYC).", "pydefect, finite-size charge corrections, 19 runs: 2 to 4 s each on 4 vCPUs, summing to 48 s.", "Its runs, timed or not, include those on the perfect crystal, and the semilocal search for the defect's structures."]}}